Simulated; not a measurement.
{"compound": "Ir(C12H21Si)(C2H4)2", "formula": "C16H29IrSi", "g_per_mol": 441.7, "ligands_with_charges_guessed_from_their_bond_lengths": {"C12H21Si": "Cc1c(C)c([Si](C)(C)C)[c-](C)c1C, bound by 5 C in the start", "C2H4": "C=C, bound by 2 C in the start"}, "crystal": "This packing is hypothetical. The start is the measured structure of Rh(C12H21Si)(C2H4)2 (at 100 K, Esqueda et al., 2009, doi:10.1021/om801046d; COD 4068705), with its Rh replaced by Ir. A real crystal of the compound, if there is one, may pack or join in another way, which would probably make it less volatile. As it's used here, it's in P-1 and is made of molecules, with 2 C16H29IrSi in a primitive cell.", "method": "Plane-wave PAW DFT in VASP 6.6.1, at 520 eV, without spin–orbit coupling. rev-vdW-DF2 relaxed the crystal, with its cell and in its starting symmetry unless a mode at Γ proved clearly unstable, and the free molecule. r²SCAN-D4, r²SCAN+rVV10 and, in all but the dearest crystals, PBE0-D4 are single points on those structures. The compound is taken to stay this crystal and to evaporate whole: melting, other crystal forms, the loss of a ligand and decomposition weren't calculated, so a value doesn't show that it can be sublimed. Each molecule is in a cube that keeps it over 9 Å from its images, with a dipole correction. The crystal's k-mesh is 3×2×1 for its energies, in a primitive cell of 7.0×8.6×15.2 Å. PBE0's exact exchange is cut off at 7 Å in both phases. No larger or smaller molecule was tried in the vapour. Its vibrations weren't calculated, so it has no vapour pressure, and the crystal's stability is untested.", "known_errors": ["In a check against measurements, rev-vdW-DF2 met our marks for enthalpies and temperatures, but missed our mark for changes between like compounds. They're mostly halides, carbonyls, cyclopentadienyls and β-diketonates, with no amide or alkoxide. Some vibrations, single points and gases' shapes were redone after its first scores.", "On 69 measured crystals the enthalpy's mean error was 13% in rev-vdW-DF2, 13% in r²SCAN-D4, 19% in r²SCAN+rVV10 and 11% in PBE0-D4, with biases of +8%, +3%, +17% and +3%. Part of that is the measurements', as two of one compound differ by 13% on average, in the 39 that have several. In rev-vdW-DF2 the change between 92 like pairs was off by 14 kJ/mol (81% of its mean size), with the right sign in 40 of the 53 changes of 10 kJ/mol or more.", "On 29, the kelvins at which a measured pressure is reached were off by 8%, 12%, 8% and 12%, in that order of methods, and the pressures by a mean 1.0, 1.6, 1.0 and 1.7 powers of ten. For the 16 metal-organics, hypothetical packings included, log10 of the calculated pressure over the measured one averaged +1.2, +1.9, +0.1 and +2.4, and 9 M(acac)3's entropies of sublimation were 12 to 20% too high, which r²SCAN+rVV10's high enthalpies offset.", "Hypothetical packings were off by 24% in 25 enthalpies and 15% in 6 temperatures, in rev-vdW-DF2. The worst temperature, ZrBr4's, was off by -44%.", "A second DFT program, our DFT code, repeated 44 early crystals' static energies on the same structures. It differed by a mean 1.5% in r²SCAN+rVV10, but was always lower in rev-vdW-DF2: by 4 to 7% for compounds with carbon, and by up to 18% for halides.", "In small crystals, 680 eV (six tested) or finer grids (five) moved the static energies by 0.6% at most. Another 3 Å on the least vacuum and the mesh's least repeat (eleven) moved them by up to 0.3%, or 2% in SbI3. A larger cell for the vibrations moved six crystals' entropies by up to 1.6%, and their lowest optical modes by up to 7%, but in 39 whose first cell had forces of over 0.04 eV/Å it moved the entropy by up to 6%, and in 17 of those a low mode by 10 to 58%. ", "For a random 30 early molecules of over 35 atoms, a longer search of the gas's shapes, from another seed, gained at most 0.6 kJ/mol (0.3% of the static energy). "], "spin": {"net_unpaired_electrons": "0", "about": "No other spin of the crystal's own molecule was calculated."}, "sublimation": [{"change": "Ir(C12H21Si)(C2H4)2, crystal → Ir(C12H21Si)(C2H4)2, gas", "static_energy_kJ_per_mol": {"rev-vdW-DF2": 115.9, "r²SCAN-D4": 104.7, "r²SCAN+rVV10": 119.4, "PBE0-D4": 101.0, "range": "18.4 kJ/mol, 17% of their mean size"}, "enthalpy_at_298_K_kJ_per_mol_guessed_as_2RT_less": {"rev-vdW-DF2": 110.9, "r²SCAN-D4": 99.8, "r²SCAN+rVV10": 114.4, "PBE0-D4": 96.0, "range": "18.4 kJ/mol, 17% of their mean size"}}], "parts_of_the_first_static_energy_kJ_per_mol": {"parting_the_rigid_molecules_in_rev-vdW-DF2": 120.4, "their_relaxing_in_the_gas_in_rev-vdW-DF2": -4.5, "the_D4_term_of_r²SCAN-D4": 72.5, "the_D4_term_of_PBE0-D4": 115.5}, "in_rev-vdW-DF2": {"mean_bonds_Å": {"relaxed_crystal": {"Ir–C": 2.195}, "gas": {"Ir–C": 2.195}}, "crystal": {"density_g_per_cm3": 1.779, "short_contacts_between_molecules_Å": {"H···H": 2.1, "C···H": 2.75, "C···C": 3.45, "Ir···C": 4.29}, "space_group": "P-1", "hall_symbol": "-P 1", "cell_Å_and_degrees": [7.001, 8.644, 15.211, 77.115, 81.199, 67.15], "fractional_sites": "Ir 0.4776 0.1155 0.1954; Si 0.0717 0.2954 0.3697; C 0.2051 0.1562 0.0203; C 0.3569 0.7945 0.1536; C 0.0499 0.4467 0.1374; C 0.2930 0.8564 0.3521; C 0.1449 0.4886 0.3536; C 0.1940 0.1552 0.4757; C 0.7791 0.3669 0.3884; C 0.5965 0.3118 0.1780; C 0.5981 0.2699 0.0914; C 0.7204 0.9662 0.2826; C 0.7802 0.9249 0.1933; C 0.2135 0.1274 0.1204; C 0.2783 0.9664 0.1799; C 0.1461 0.2603 0.1751; C 0.2522 0.9975 0.2714; C 0.1621 0.1810 0.2705; H 0.3159 0.0474 0.9903; H 0.0482 0.1772 0.0028; H 0.2389 0.2703 0.9864; H 0.2366 0.7373 0.1701; H 0.4938 0.7053 0.1899; H 0.4014 0.8020 0.0808; H 0.1234 0.4803 0.0703; H 0.0628 0.5262 0.1816; H 0.8830 0.4826 0.1291; H 0.1481 0.8350 0.3794; H 0.3546 0.8837 0.4066; H 0.4049 0.7355 0.3338; H 0.3110 0.4569 0.3314; H 0.1199 0.5290 0.4197; H 0.0527 0.5995 0.3060; H 0.1449 0.0459 0.5017; H 0.1511 0.2331 0.5291; H 0.3650 0.1065 0.4646; H 0.7048 0.4562 0.3284; H 0.7208 0.4335 0.4468; H 0.7255 0.2590 0.4009; H 0.4807 0.4314 0.1951; H 0.7445 0.2716 0.2083; H 0.7460 0.2014 0.0566; H 0.4803 0.3573 0.0450; H 0.6737 0.8776 0.3365; H 0.7950 0.0377 0.3066; H 0.7809 0.8046 0.1807; H 0.8984 0.9676 0.1511"}, "gas": {"Ir(C12H21Si)(C2H4)2": {"search": "The learned potential OrbMol-v2 relaxed 32 shaken starts, with any groups turned, and no other isomer tried. DFT relaxed the shape that it has in the crystal's start, and the potential's lowest. They ended within 0.3 kJ/mol. One ring was then turned halfway to its next atom and it was relaxed again, which gained under 0.3 kJ/mol, if anything.", "ligand_atoms_at_bonding_distance": "Ir has 9 C", "dipole_D": 2.49, "structure_Å": "Ir 0.048 0.725 0.385; Si -1.575 -2.127 -1.205; C 3.066 0.906 -1.217; C 2.957 -0.484 1.662; C 0.558 -0.005 -2.862; C 0.336 -2.236 1.834; C -2.892 -0.874 -1.695; C -2.338 -3.232 0.116; C -1.145 -3.219 -2.683; C -0.191 1.241 2.431; C -1.460 0.866 1.861; C -1.038 2.184 -0.716; C 0.050 2.811 -0.014; C 1.969 0.039 -0.689; C 1.910 -0.571 0.598; C 0.794 -0.367 -1.427; C 0.690 -1.363 0.667; C -0.001 -1.279 -0.617; H 3.610 1.409 -0.405; H 3.797 0.311 -1.793; H 2.678 1.684 -1.891; H 3.657 -1.337 1.595; H 2.519 -0.499 2.670; H 3.546 0.440 1.571; H 0.865 1.030 -3.075; H -0.498 -0.104 -3.143; H 1.145 -0.663 -3.526; H 0.670 -3.274 1.664; H -0.745 -2.262 2.019; H 0.825 -1.884 2.753; H -2.576 -0.205 -2.509; H -3.146 -0.242 -0.831; H -3.806 -1.396 -2.026; H -1.648 -4.008 0.479; H -3.210 -3.743 -0.326; H -2.700 -2.658 0.983; H -0.736 -2.637 -3.524; H -2.038 -3.751 -3.049; H -0.393 -3.976 -2.405; H 0.325 0.535 3.091; H 0.002 2.288 2.680; H -2.207 1.646 1.679; H -1.903 -0.103 2.119; H -2.065 2.354 -0.378; H -0.961 2.025 -1.796; H -0.174 3.443 0.852; H 0.938 3.138 -0.568"}}}, "run_times": ["r²SCAN single point on a molecule, to choose its spin, in VASP (47 atoms): 71 s on 16 vCPUs (AMD EPYC).", "rev-vdW-DF2 relaxation of a crystal and its cell in VASP (94 atoms): 1,442 s on 16 vCPUs (AMD EPYC).", "single points on a crystal, up to r²SCAN+rVV10, in VASP (94 atoms): 317 s on 16 vCPUs (AMD EPYC).", "single points on a crystal, up to PBE0, in VASP (94 atoms): 1,602 s on 16 vCPUs (Intel Xeon).", "rev-vdW-DF2 single point on a molecule in its crystal's shape, in VASP (47 atoms): 78 s on 16 vCPUs (Intel Xeon).", "a search of a molecule's shapes, with the learned potential OrbMol-v2 (47 atoms): 320 s on 8 vCPUs (AMD EPYC).", "rev-vdW-DF2 relaxation of a molecule in VASP, 3 runs (47 atoms): 1,396 to 1,659 s each on 16 vCPUs (AMD EPYC).", "single points on a molecule, up to r²SCAN+rVV10, in VASP (47 atoms): 410 s on 16 vCPUs (AMD EPYC).", "single points on a molecule, up to PBE0, in VASP (47 atoms): 284 s on 16 vCPUs (AMD EPYC)."]}